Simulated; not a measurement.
{"formula": "Sc2ZrGa9", "space_group": "P4/mmm", "property": "electric field gradients and quadrupole couplings", "method": {"name": "r²SCAN", "program": "dft", "known_error": "In our tests on 74 crystals, 83 quadrupole couplings of various elements lay typically 10% from the measured ones, and within 25% four times in five, though small ones can be far off."}, "notes": ["The gradients are for atoms at rest. Vzz is the tensor's principal value of largest size. A coupling is the size of eQVzz/h, for the isotope's tabulated quadrupole moment Q (Stone, IAEA, INDC(NDS)-0833, 2021). A site's number counts its element's sites in the structure's order."], "caution": "Some of these results are doubtful; see the notes after them.", "values": {"sites": {"Sc": {"Vzz_1e21_V_per_m2": null}, "Zr": {"Vzz_1e21_V_per_m2": -0.89, "asymmetry": 0.0, "isotope": "91Zr", "quadrupole_coupling_size_MHz": 3.8, "highest_NQR_line_MHz": 1.14}, "Ga1": {"Vzz_1e21_V_per_m2": 8.34, "asymmetry": 0.0, "Vzz_axis": "along c", "isotope": "69Ga", "quadrupole_coupling_size_MHz": 34.5, "highest_NQR_line_MHz": 17.2}, "Ga2": {"Vzz_1e21_V_per_m2": 6.75, "asymmetry": 0.0, "Vzz_axis": "at right angles to c", "isotope": "69Ga", "quadrupole_coupling_size_MHz": 27.9, "highest_NQR_line_MHz": 13.9}, "Ga3": {"Vzz_1e21_V_per_m2": 6.48, "asymmetry": 0.0, "Vzz_axis": "along c", "isotope": "69Ga", "quadrupole_coupling_size_MHz": 26.8, "highest_NQR_line_MHz": 13.4}, "Ga4": {"Vzz_1e21_V_per_m2": 7.16, "asymmetry": 0.02, "Vzz_axis": "at right angles to c", "isotope": "69Ga", "quadrupole_coupling_size_MHz": 29.6, "highest_NQR_line_MHz": 14.8}}}, "structure": {"cell": {"a": 4.082, "c": 12.2}, "sites": [["Sc", "2g", 0, 0, 0.333], ["Zr", "1a", 0, 0, 0], ["Ga", "1c", 0.5, 0.5, 0], ["Ga", "2e", 0, 0.5, 0.5], ["Ga", "2h", 0.5, 0.5, 0.3337], ["Ga", "4i", 0, 0.5, 0.1693]], "relaxed_in": "r²SCAN", "starting_structure": "a calculated one from the Alexandria database"}, "ground_state": {"method": "r²SCAN", "program": "dft", "energy_above_hull_meV_per_atom": 9, "magnetic_order": "none"}, "notes_on_the_results": {"notes": ["In 10²¹ V/m², Vzz comes out as +0.16 (asymmetry 0.00) at Sc. That isn't given as a value, since it changes much with the k-points.", "By Löwdin's projections, Ga1's p orbital along the axis of Vzz holds 0.57 electrons, and the two across it 0.75 each on average; Ga2's p orbital along the axis of Vzz holds 0.59 electrons, and the two across it 0.76 each on average; Ga4's p orbital along the axis of Vzz holds 0.59 electrons, and the two across it 0.76 each on average. These counts move charge from anions to cations, so they compare only between sites with like neighbours, and to about 0.03 electron. In our tests an imbalance of under 0.2 electron followed the gradient poorly.", "At Zr, a coarser mesh of k-points may change the gradient by up to a quarter, or by 0.04 × 10²¹ V/m² where it is small."]}, "run_times": {"this_property": ["r²SCAN single point with electric field gradients (12 atoms, 968 k-points): 10 s on 16 vCPUs (AMD EPYC).", "r²SCAN single point with electric field gradients (12 atoms, 432 k-points): 20 s on 4 vCPUs (AMD EPYC).", "r²SCAN single point (12 atoms, 432 k-points): 26 s on 4 vCPUs (AMD EPYC).", "Together these used 5.7 vCPU-minutes."]}}